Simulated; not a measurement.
{"film": "amorphous In–Zn oxide (In:Zn = 1:1)", "defect": "an oxygen vacancy", "method": "Plane-wave PAW DFT in VASP 6.6.1, with the potentials In_d, Ga_d_GW, Zn, O and H, at 450 eV, in a periodic amorphous cell of about 72 metal atoms, made self-consistent at the one k-point (¼, ¼, ¼). Each run begins with a rough one in PBEsol, which in a charged cell gives a BRMIX warning, as it starts from neutral atoms. Every run is a single point at a structure that r²SCAN relaxed in our DFT code, in a cell that a learned potential had quenched. A defect's structure is a minimum from a search about one site. It needn't be the lowest there, nor its charge the stable one. The cell has one defect for about 100 O, and a uniform background cancels any charge. Its O are matched to the perfect film's by the least movement, which also names any vacant site, and a distance from the defect is from the nearest of that site and its H. r²SCAN and LAK are meta-GGAs, and HSE06 is a screened hybrid. A quadrupole coupling, as NMR sees it, is C_Q = eQV_zz/h, where V_zz is the largest principal value in size of the electric field gradient at the nucleus, with the atoms at rest and no spin. η is that tensor's asymmetry, from 0 to 1, and near 1 the sign of C_Q means little. Q is 2.85783 for ²H, −25.58 for ¹⁷O, 772 for ¹¹⁵In, 107 for ⁷¹Ga and 122 for ⁶⁷Zn, in mb (Pyykkö, Mol. Phys. 116, 1328, 2018), the last good to 8%. The cores are frozen, so their polarisation is left out. The atoms described are any H, any hydroxyl's O, the nearest metal to any H on metal and, where electrons are trapped, the nearby metal or pair of metals whose spheres gain most s electrons in r²SCAN. Beside an H, those must also match the metals that hold the electrons in our DFT code. If that leaves no O or no metal, the most changed one is added, which is that within 4 Å whose 1s level the defect moves most, up or down. In, Ga and Zn count as bonded to O within 2.65, 2.35 and 2.5 Å, and to H within 2.45, 2.2 and 2.25, and H to O within 1.3.", "film's_making": "The film is modelled by 7 cubic, periodic and stoichiometric cells of 162 atoms, with no surface and no hydrogen of their own. A learned potential cooled each from a melt, at 10 K/ps from 1,900 to 700 K, at no pressure. 5 more of this film's cells were dropped for beginning to crystallise. r²SCAN relaxed the cells to zero pressure, though a cube keeps a shear stress of about 1 GPa, and aged them: it put a vacancy (neutral, and +2) or a proton at each O, or a hydride beside each metal atom, relaxed, undid that and relaxed again, and kept any form that was over 0.04 eV lower with no O–O or metal–metal bond. A wider search can still find lower ones. A sputtered or ALD film isn't made so, and its structure may differ.", "known_errors": "Against PySCF's r²SCAN with all electrons in 11 small molecules, the gradients at In, Ga and Zn were on average 10 to 12% too small with the usual potentials, and 2 to 4% with semicore ones, which free the next s and p shells. With either they were about 4% too small at O, and 3% too large at H. In four cells of amorphous InGaZnO₄, semicore potentials raised In's by 10%, Ga's by 9% and Zn's by 4%. No value here is corrected for that. In five defects' cells with the usual potentials, a cutoff of 600 eV or four k-points moved an element's in r²SCAN by under 1% on average. No larger cell was tried, and no second code has repeated a film.", "lab_check": "Against seven measured couplings of Zn, Ga and O in crystalline oxides and hydroxides, r²SCAN's median miss was 20%, which misses our bar of 15%, LAK's 20% and HSE06's 18%. r²SCAN's were 20 to 26% too small at three Ga, 43% at the one Zn, and up to 17% too large at three O. With semicore potentials, which we tried afterwards, its median miss was 18%. We found none at In or H, or in a film.", "series": "Quadrupole couplings: oxygen vacancies in amorphous In–Zn oxide (In:Zn = 1:1)", "cell": {"name": "cell 6, site 148", "atoms_with_no_defect": "In36 Zn36 O90", "side_Å": 12.78, "film's_density_g/cm³": 6.32}, "charge": "0", "metals_about_the_vacant_site_in_the_perfect_film": "In2Zn2", "atoms_within_4_Å_of_the_defect_or_described_below,_by_their_numbers_in_this_cell,_xyz_in_Å": "the vacant site: 0.00 0.00 0.00; Zn 40: -1.34 0.73 -0.74; In 5: 1.30 1.27 -0.31; In 32: 0.31 -1.68 -1.15; Zn 43: 0.02 -0.79 2.15; O 105: -0.16 -2.28 0.93; O 98: 1.33 0.93 2.12; O 107: -2.90 -0.18 0.19; Zn 39: -2.14 -2.01 0.56; O 80: 2.46 -1.34 -1.07; O 85: -1.68 2.53 0.35; O 130: -1.84 -2.11 -1.42; O 114: -1.52 0.31 2.82; O 156: -1.57 1.37 -2.53; O 78: 0.51 -1.00 -3.13; O 73: 1.57 2.20 -2.28; O 153: 1.28 3.29 0.33; In 3: -2.99 1.37 1.59; Zn 69: -0.23 1.64 3.31; O 133: 3.47 1.35 -0.50; In 9: 0.40 1.09 -3.63", "about_this_form": ["In r²SCAN this form's highest filled level lies 0.3 to 0.7 eV under the conduction edge. "], "nuclei": [{"nucleus": "¹⁷O of atom 105", "is": "the most changed O within 4 Å", "neighbours_(and_how_many_O_each_metal_has)": "Zn at 1.93 Å (4 O), Zn at 2.04 Å (4 O), In at 2.21 Å (5 O), In at 2.47 Å (6 O)", "from_the_defect_Å": 2.46, "in_the_perfect_film": "Zn at 2.00 Å (4 O), Zn at 2.06 Å (4 O), In at 2.24 Å (6 O), In at 2.29 Å (6 O)", "moved_from_there_Å": 0.28, "in_the_perfect_film_in_r²SCAN": {"C_Q_MHz": -2.88, "η": 0.62}, "C_Q_MHz": {"r²SCAN": -2.17, "LAK": -2.06, "HSE06": -2.27}, "η": {"r²SCAN": 0.3, "LAK": 0.25, "HSE06": 0.36}}, {"nucleus": "¹¹⁵In of atom 5", "is": "a metal with a share of the trapped electrons", "neighbours": "O at 2.13, 2.17, 2.19 and 2.45 Å; nearest metal Zn at 2.73 Å", "from_the_defect_Å": 1.84, "in_the_perfect_film": "O at 2.07, 2.10, 2.11, 2.13 and 2.24 Å; nearest metal In at 3.07 Å", "moved_from_there_Å": 0.32, "s_electrons_gained_in_r²SCAN": 0.11, "in_the_perfect_film_in_r²SCAN": {"C_Q_MHz": -167, "η": 0.86}, "C_Q_MHz": {"r²SCAN": -267, "LAK": -282, "HSE06": -290}, "η": {"r²SCAN": 0.33, "LAK": 0.3, "HSE06": 0.32}}], "other_atoms_within_4_Å": {"columns": "the atom (and its neighbours), its distance from the defect in Å, C_Q in MHz in the perfect film in r²SCAN, the same here in r²SCAN, LAK and HSE06, and η here in r²SCAN", "rows": ["Zn 40 (3 O, was 4 O) 1.70 27.7 -18.0 18.1 -18.2 0.93", "In 32 (5 O, was 6 O) 2.06 96 -118 -113 -125 0.93", "Zn 43 (4 O) 2.29 24.9 20.2 20.6 20.7 0.93", "O 98 (In2Zn3, was In2Zn2) 2.67 -1.43 -1.42 -1.39 -1.57 0.83", "O 107 (In2Zn2) 2.91 3.25 3.47 3.22 3.62 0.84", "Zn 39 (4 O) 2.99 31.2 26.9 27.5 27.2 0.51", "O 80 (In3Zn) 3.00 -1.56 -1.75 -1.51 -1.93 0.29", "O 85 (In3Zn) 3.05 -3.57 -3.28 -3.13 -3.37 0.85", "O 130 (In2Zn2) 3.14 1.58 1.77 1.67 1.89 0.76", "O 114 (InZn3) 3.22 2.81 2.56 2.39 2.64 0.43", "O 156 (In2Zn) 3.28 4.28 4.06 3.76 4.32 0.50", "O 78 (In2Zn2) 3.32 -1.50 -1.39 -1.27 -1.55 0.80", "O 73 (In3Zn, was In3) 3.53 2.30 -1.73 -1.66 -1.77 0.81", "O 153 (In2Zn) 3.55 4.03 4.59 4.35 4.79 0.70", "In 3 (6 O) 3.65 144 163 163 171 0.46", "Zn 69 (4 O) 3.70 19.2 23.5 23.8 23.9 0.53", "O 133 (In4) 3.75 1.94 2.01 1.90 2.08 0.59", "In 9 (6 O) 3.82 242 248 246 259 0.37"]}, "run_times": ["r²SCAN ground state, with core levels and field gradients, in VASP, 2 runs (161 to 162 atoms): 498 to 517 s each on 16 vCPUs (AMD EPYC, Intel Xeon).", "LAK ground state, with core levels and field gradients, in VASP (161 atoms): 753 s on 16 vCPUs (AMD EPYC).", "HSE06 ground state, with core levels and field gradients, in VASP (161 atoms): 1,787 s on 16 vCPUs (Intel Xeon)."]}